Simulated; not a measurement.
{"formula": "Ta3N5", "space_group": "Cmcm", "property": "electronic permittivity and Born charges", "method": {"name": "HSE06 perturbation theory, with the ions held, on the structure from r²SCAN", "program": "dft", "known_error": "In our tests of HSE06 on 19 crystals without moments, the electronic permittivity was typically 2% from the measured one, and at worst 35% too low."}, "notes": ["The indices and the reflectance, at normal incidence, hold well below the gap and above the vibrations, and the polarisability is by Clausius and Mossotti's relation. A single permittivity is a mean over directions, and the single index and the reflectance follow from the mean electronic permittivity. The principal indices are listed lowest first, and the birefringence is their spread.", "Tensors have x along a and y in the plane of a and b, and a Born tensor is that of the atom at its site's listed position, with a row for each direction of the field. An element's sites are numbered in the structure's order.", "The structure's stability wasn't tested in HSE06.", "The values leave out spin–orbit coupling.", "The remaining notes are on the crystal's structure and ground state.", "The gap in r²SCAN is typically 20 to 30% too narrow, by our tests."], "structure": {"cell": {"a": 3.873, "b": 10.261, "c": 10.296}, "sites": [["Ta", "4c", 0, 0.1968, 0.25], ["Ta", "8f", 0, 0.1333, 0.56], ["N", "4c", 0, 0.763, 0.25], ["N", "8f", 0, 0.047, 0.1188], ["N", "8f", 0, 0.3079, 0.0741]], "relaxed_in": "r²SCAN", "starting_structure": "a measured one from the Crystallography Open Database"}, "values": {"electronic_permittivity": 8.43, "refractive_index": 2.9, "principal_refractive_indices": [2.855, 2.906, 2.947], "birefringence": 0.093, "reflectance_below_the_gap": 0.238, "electronic_polarisability_Å3_per_formula_unit": 17.4, "electronic_permittivity_tensor": [[8.44, 0, 0], [0, 8.69, 0], [0, 0, 8.15]], "born_charges_e": [{"site": "Ta1", "mean": 7.34, "tensor": [[6.94, 0, 0], [0, 6.53, 0], [0, 0, 8.55]]}, {"site": "Ta2", "mean": 6.74, "tensor": [[6.91, 0, 0], [0, 7.62, 0.71], [0, 0.57, 5.68]]}, {"site": "N1", "mean": -4.27, "tensor": [[-6.13, 0, 0], [0, -2.62, 0], [0, 0, -4.05]]}, {"site": "N2", "mean": -4.01, "tensor": [[-1.08, 0, 0], [0, -6.23, -0.72], [0, -1.41, -4.73]]}, {"site": "N3", "mean": -4.26, "tensor": [[-6.23, 0, 0], [0, -3.35, 0.38], [0, 0.17, -3.2]]}]}, "ground_state": {"method": "r²SCAN", "program": "dft", "energy_above_hull_meV_per_atom": 0, "magnetic_order": "none"}, "run_times": {"this_property": ["HSE06 single point (16 atoms, 24 k-points): 27 s on 16 vCPUs (Intel Xeon).", "HSE06 DFPT permittivity and Born charges with their ground state, 2 runs (16 atoms): 7.0 min (24 k-points) and 27 min (96 k-points) on 16 vCPUs.", "r²SCAN DFPT permittivity and Born charges with their ground state, 2 runs (16 atoms): 64 s (24 k-points) and 2.2 min (80 k-points, 448-point k-mesh for the field's response in a reduced basis) on 16 vCPUs.", "Together these used 10 vCPU-hours."]}}